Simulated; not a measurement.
{"material": "A free film of polar orthorhombic (Pca2₁) Hf0.5Zr0.5O2 with (101) faces, 12 layers of cations thick, at its crystal's own lattice, with 3 × (H2O taken up) on each face of the cell, with 1 × (H⁺ taken off on the polarisation's positive face and H⁺ added on its negative one) in the cell", "series": ["A free film of polar orthorhombic (Pca2₁) Hf0.5Zr0.5O2 with (101) faces, at its crystal's own lattice, with 3 × (H2O taken up) on each face of the cell, with 1 × (H⁺ taken off on the polarisation's positive face and H⁺ added on its negative one) in the cell. What changes is the thickness.", "A free film of a compound in the phase polar orthorhombic (Pca2₁) with (101) faces, 12 layers of cations thick, at its crystal's own lattice, with 3 × (H2O taken up) on each face of the cell, with 1 × (H⁺ taken off on the polarisation's positive face and H⁺ added on its negative one) in the cell. What changes is the compound."], "method": "Plane-wave PAW DFT in VASP 6.6.1, with static nuclei and a 600 eV cutoff, on a neutral periodic film of Zr12Hf12O54H12 with 14 Å of vacuum and a dipole correction. It was cut from the crystal's r²SCAN+rVV10 structure (indexed on a cell of 5.248, 5.039 and 5.061 Å at 90.0°, 90.2° and 90.0°), with a face of 5.039 × 7.304 Å at 90.0°. Hf and Zr fill alternate planes, which cross the film. Energies are on a 2×1 k-mesh that is shifted off Γ. Levels are on a 2×2 one with Γ, which can miss a band's edge, and so are HSE06's energies, as differences from r²SCAN+rVV10's. One-shot HSE06 is HSE06's energy and levels on r²SCAN+rVV10's orbitals, without self-consistency. There is no vibrational energy, substrate or electrode. The learned potential PET-MAD, with an electrostatic term of ours, relaxed 1475 arrangements of a face on 1 cut of the crystal, with the inside held, and then 48 whole films. It also relaxed 5 starts made from the forms that like films take at another thickness or strain, in a smaller cell or in a like compound, or from its own with Hf and Zr exchanged. With steps from PET-MAD, r²SCAN+rVV10 relaxed 3 structures, and this is the lowest that keeps the phase. The others ended +0.01 and +0.04 eV from it. No larger cell was searched, and no other phase unless this film or a like one fell into it. Every atom was free, with no symmetry. The other functionals' values are single points on that structure and on its crystal's. By our own marks, a film keeps its phase if at most a twentieth of its middle layers' bonds break, as few are new, and as vectors they lie within 0.35 Å of the crystal's on average. A bond that moves by over 1.2 Å counts as broken.", "known_errors": ["We have no measured energy for this sort of ending.", "The crystals' ionisation energies in HSE06, one-shot or self-consistent, against 9 from photoemission on oxides and GaN: 7% off on average (our mark is 10%), and 3 are too large in size; the changes between them are 71% off (mark 50%), and 24 of 27 go the right way. This missed our marks.", "A search with twice the effort, from another seed, found a lower form, by over 0.02 J/m², in 3 of 34 films with an ending or moved ions that keep their phase. The largest gain was 0.09 J/m², or 8% of their mean surface energy.", "The records give the forms so found, but a film with no such start may have missed as much.", "With hydrogen on the faces, the levels depend on which of several nearly tied arrangements is lowest. In 33 of our first 94 watered films with several forms, those within 0.1 eV of each other differed by over 0.5 eV in the vacuum's step, and by up to 1.9 eV, or 30% of an ionisation energy.", "In PBEsol, Quantum ESPRESSO's energies for each area differ from VASP's by 1.1% on average, in 82 of our bare films.", "On average over the 306 of our bare Hf0.5Zr0.5O2 films that had both, one-shot HSE06 differs from self-consistent HSE06 by 0.2% in the energy for each area, +0.05 eV (+0.6%) in the ionisation energy and +0.13 eV (+2.4%) in the gap."], "doubts": ["Some of these results are doubtful; see the notes after them."], "thickness_at_the_crystal's_density_nm": 2.18, "r²SCAN+rVV10_phase": "Of the 81 bonds that its middle has as cut, it has broken 0, and it has made 0 new. As vectors they lie 0.03 Å from the crystal's. The coordination there is 6.8. So it keeps its phase.", "energies": {"about": "The film's energy over that of its crystal and the gases, for the area of its two faces, so it's their mean. The cell takes up 6 H2O, as free molecules at 0 K.", "surface_energy_J_per_m2": {"r²SCAN+rVV10": -0.086, "r²SCAN": -0.143, "PBEsol": -0.189, "LDA": -0.435, "one-shot HSE06": -0.037}, "the_compound's_usual_phase": "monoclinic (P2₁/c)", "the_film's_energy_over_that_phase's_crystal_and_the_gases_meV_per_cation": {"r²SCAN+rVV10": 22.2, "r²SCAN": 27.2, "PBEsol": 19.0, "LDA": -39.9, "one-shot HSE06": 59.1}, "its_own_crystal's_part_of_that_meV_per_cation": {"r²SCAN+rVV10": 38.7, "r²SCAN": 54.6, "PBEsol": 55.2, "LDA": 43.3, "one-shot HSE06": 66.1}, "coverage": "8.15 × (H2O taken up) per nm²", "energy_of_the_change_from_the_bare_film_eV": {"for": "the whole cell", "r²SCAN+rVV10": -11.084, "r²SCAN": -10.117, "PBEsol": -9.808, "LDA": -12.009, "one-shot HSE06": -8.901, "methods_agree_on_the_sign": "yes"}}, "r²SCAN+rVV10_stress": {"about": "The film's stress beyond its crystal's, as the mean of its two faces. It's positive where a face would shrink, and x is along the cell's first axis.", "surface_stress_N_per_m": {"xx": 0.41, "yy": 1.37, "xy": -0.91}}, "r²SCAN+rVV10_polarisation": {"the_crystal's_bound_charge_by_formal_charges": "0.87 e on each face of the cell (38 μC/cm²), positive on the bottom", "opposite_charge_of_the_moved_ions_e": 1, "cations'_mean_shift_against_the_anions_along_x_y_and_the_normal_A": {"in_the_crystal": [0.0, -0.211, -0.197], "in_the_film's_middle": [0.0, -0.217, -0.22]}, "about_that_shift": "The film's is the crystal's, plus the mean change in each middle cation's offset from the centre of the 8 anions that are its nearest in the unstrained crystal.", "that_shift_in_the_middle_along_the_crystal's_as_percent_of_it": 107}, "levels_eV": {"the_top's_vacuum_over_the_bottom's": {"r²SCAN+rVV10": 0.18, "r²SCAN": 0.17, "PBEsol": 0.23, "LDA": 0.26}, "about_the_edges": "Against the vacuum beside each face. The film's own edges are its last filled and first empty levels, wherever in the film they lie. The crystal's edges are those of the bulk, placed by the mean potential at the middle layers' cations, so they leave out surface states and confinement.", "the_film's_own_edges": {"r²SCAN+rVV10": {"top": {"ionisation_energy": 5.71, "electron_affinity": 1.49}, "bottom": {"ionisation_energy": 5.55, "electron_affinity": 1.33}, "gap": 4.22}, "one-shot HSE06": {"top": {"ionisation_energy": 6.46, "electron_affinity": 1.04}, "bottom": {"ionisation_energy": 6.29, "electron_affinity": 0.88}, "gap": 5.41}}, "the_crystal's_edges": {"r²SCAN+rVV10": {"top": {"ionisation_energy": 5.79, "electron_affinity": 1.29}, "bottom": {"ionisation_energy": 5.62, "electron_affinity": 1.12}, "gap": 4.5}, "one-shot HSE06": {"top": {"ionisation_energy": 6.53, "electron_affinity": 0.81}, "bottom": {"ionisation_energy": 6.37, "electron_affinity": 0.65}, "gap": 5.72}}, "change_in_the_crystal's_ionisation_energy_from_the_bare_film_as_the_faces'_mean": {"r²SCAN+rVV10": -0.96, "one-shot HSE06": -0.96, "methods_agree_on_the_sign": "yes"}}, "r²SCAN+rVV10_structure": {"about": "Coordinations are Hoppe's effective ones, with their weighted bond lengths. An anion's charge is Bader's, with its hydrogens'. A face's anions are those down to 1.2 Å under its outer layer of cations.", "space_group_within_0.05_A": "P1", "its_cut_leaves_two_like_faces": false, "the_crystal": {"coordination": 6.8, "bond_A": 2.139, "bader_charge_e": 2.67, "anions": ["4 O on 3 cations at 2.11 Å, -1.33 e", "4 O on 4 cations at 2.18 Å, -1.34 e"]}, "layers_of_cations_from_the_top": {"coordination": [6.3, 6.9, 6.8, 6.8, 6.8, 6.8, 6.8, 6.8, 6.8, 6.8, 7.0, 6.0], "bond_A": [2.122, 2.143, 2.139, 2.14, 2.139, 2.14, 2.14, 2.14, 2.141, 2.139, 2.167, 2.104], "bader_charge_e": [2.66, 2.68, 2.67, 2.67, 2.67, 2.67, 2.67, 2.67, 2.67, 2.67, 2.67, 2.66]}, "spacings_between_them_A": [1.746, 1.84, 1.805, 1.821, 1.813, 1.817, 1.814, 1.823, 1.781, 1.905, 1.642], "their_changes_from_the_crystal's_percent": [-4.0, 1.2, -0.7, 0.2, -0.3, -0.1, -0.2, 0.3, -2.1, 4.8, -9.7], "each_face's_anions_and_any_foreign_ones_inside": {"top": ["3 O on 3 cations at 2.12 Å, -1.32 e", "1 OH on 1 cation at 2.11 Å, -0.70 e", "2 OH on 2 cations at 2.19 Å, -0.70 e", "1 OH2 on 0 cations, -0.02 e", "1 OH2 on 1 cation at 2.31 Å, +0.04 e"], "bottom": ["1 O on 2 cations at 2.01 Å, -1.28 e", "2 O on 3 cations at 2.12 Å, -1.32 e", "1 OH on 1 cation at 2.11 Å, -0.70 e", "1 OH on 2 cations at 2.28 Å, -0.71 e", "1 OH on 3 cations at 2.29 Å, -0.69 e", "1 OH2 on 1 cation at 2.25 Å, -0.00 e"]}, "cell_A": [[5.039, 0.0, 0.0], [0.0, 7.304, 0.0], [0.0, 0.0, 39.3]], "fractional_positions": {"H": "0.7114 0.1548 0.8214; 0.8449 0.6907 0.8194; 0.0341 0.3370 0.8154; 0.3457 0.3470 0.8135; 0.6820 0.5138 0.8109; 0.1176 0.9445 0.7762; 0.1373 0.5228 0.7760; 0.6646 0.8133 0.2272; 0.8282 0.2285 0.2220; 0.2487 0.8389 0.1921; 0.0901 0.0271 0.1864; 0.1150 0.5803 0.1786", "O": "0.1844 0.4208 0.8155; 0.6900 0.6469 0.8075; 0.6860 0.2577 0.8065; 0.9251 0.9441 0.7775; 0.0864 0.5777 0.7540; 0.4703 0.9601 0.7530; 0.5734 0.4483 0.7517; 0.0676 0.2026 0.7311; 0.9207 0.8189 0.7083; 0.4473 0.7031 0.7080; 0.5289 0.2117 0.7059; 0.9328 0.4596 0.6835; 0.5441 0.9556 0.6629; 0.0745 0.0800 0.6615; 0.4631 0.4727 0.6608; 0.0717 0.7194 0.6372; 0.4579 0.2144 0.6169; 0.9246 0.3414 0.6148; 0.5407 0.7304 0.6145; 0.9294 0.9785 0.5911; 0.5417 0.4725 0.5708; 0.0770 0.6007 0.5688; 0.4602 0.9895 0.5683; 0.0712 0.2371 0.5448; 0.4592 0.7316 0.5245; 0.9239 0.8601 0.5225; 0.5404 0.2483 0.5221; 0.9285 0.4964 0.4988; 0.5415 0.9904 0.4783; 0.0769 0.1191 0.4762; 0.4595 0.5073 0.4759; 0.0726 0.7555 0.4527; 0.4595 0.2495 0.4320; 0.9223 0.3797 0.4303; 0.5415 0.7659 0.4296; 0.9297 0.0138 0.4061; 0.5423 0.5085 0.3856; 0.0793 0.6409 0.3842; 0.4617 0.0250 0.3836; 0.0818 0.2758 0.3624; 0.4561 0.7685 0.3395; 0.9186 0.8999 0.3372; 0.5476 0.2823 0.3363; 0.9213 0.5375 0.3157; 0.0749 0.1769 0.2949; 0.5257 0.0258 0.2922; 0.4455 0.5432 0.2917; 0.0599 0.8113 0.2674; 0.8692 0.4832 0.2489; 0.3978 0.2997 0.2441; 0.5255 0.7997 0.2438; 0.8585 0.1224 0.2361; 0.2535 0.9800 0.1957; 0.2403 0.6356 0.1938", "Hf": "0.7195 0.1834 0.7549; 0.2741 0.4397 0.7117; 0.7321 0.6959 0.6644; 0.2702 0.9552 0.6184; 0.7313 0.2140 0.5720; 0.2694 0.4732 0.5259; 0.7314 0.7319 0.4797; 0.2694 0.9906 0.4335; 0.7315 0.2508 0.3871; 0.2679 0.5063 0.3415; 0.7279 0.7615 0.2956; 0.2487 0.0447 0.2516", "Zr": "0.7161 0.7183 0.7504; 0.2672 0.9703 0.7047; 0.7348 0.2312 0.6583; 0.2676 0.4891 0.6125; 0.7343 0.7476 0.5662; 0.2668 0.0066 0.5200; 0.7336 0.2657 0.4738; 0.2667 0.5241 0.4276; 0.7340 0.7834 0.3812; 0.2659 0.0450 0.3362; 0.7209 0.3028 0.2851; 0.2362 0.5586 0.2455"}}, "notes_on_the_results": {"doubts": ["The bare film that its change counts from is only metastable, 0.32 J/m² over one that has left the phase, in r²SCAN+rVV10.", "Some of its molecules are on no cation, and can turn at little cost, so its levels and the vacuum's step are those of just one of many nearly tied arrangements."]}, "run_times": ["a crystal's r²SCAN+rVV10 relaxation in VASP, with steps from PET-MAD, 2 runs (12 atoms): 255 to 281 s each on 16 vCPUs (AMD EPYC, Intel Xeon).", "a search of the faces with the learned potential PET-MAD, 5 runs (72 to 90 atoms): 442 to 1,171 s each on 16 vCPUs (AMD EPYC).", "a film's r²SCAN+rVV10 relaxation in VASP, with steps from PET-MAD, 11 runs (72 to 90 atoms): 1,046 to 6,601 s each on 16 vCPUs (AMD EPYC, Intel Xeon).", "relaxations with the learned potential PET-MAD, 4 runs (72 to 90 atoms): 41 to 308 s each on 8 vCPUs (AMD EPYC, Intel Xeon).", "a film's single points in VASP, in r²SCAN+rVV10, r²SCAN, PBEsol and the LDA, with Bader's charges by critic2, 2 runs (72 to 90 atoms): 1,268 to 2,510 s each on 16 vCPUs (AMD EPYC).", "a film's one-shot HSE06 single point in VASP, after one in r²SCAN+rVV10 (90 atoms): 1,315 s on 32 vCPUs (AMD EPYC).", "a crystal's single points in VASP, in r²SCAN+rVV10, r²SCAN, PBEsol and the LDA, with Bader's charges by critic2 (12 atoms): 143 s on 8 vCPUs (Intel Xeon).", "a crystal's one-shot HSE06 single point in VASP, after one in r²SCAN+rVV10, 3 runs (12 atoms): 174 to 288 s each on 8 vCPUs (AMD EPYC).", "a crystal's single points in VASP, in r²SCAN+rVV10, r²SCAN, PBEsol and the LDA, with Bader's charges by critic2, 2 runs (12 atoms): 169 to 322 s each on 16 vCPUs (AMD EPYC).", "a film's one-shot HSE06 single point in VASP, after one in r²SCAN+rVV10 (72 atoms): 2,236 s on 16 vCPUs (Intel Xeon).", "a molecule's r²SCAN+rVV10 relaxation in VASP, and its single points in the other functionals (3 atoms): 457 s on 16 vCPUs (AMD EPYC)."]}